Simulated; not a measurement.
{"formula": "V2MnCoIr2Ga2", "space_group": "P-4m2", "property": "Mössbauer parameters", "of": {"nucleus": "193Ir"}, "method": {"name": "r²SCAN", "program": "dft", "known_error": "These runs use the DFT code's usual PAW data, as the ground state did."}, "notes": ["The hyperfine field rests on the calculated magnetic order, leaves out its orbital and dipolar parts, which can be as large, and isn't given as a value. It has hardly been tested at this nucleus, and may be several times off.", "Spin–orbit coupling is left out, which can move the gradients at and beside Ir. In our tests it moved some heavy elements' by next to nothing, and Bi's in Bi₂Se₃ by over half.", "The gradients are those of the magnetic state, whose order, uneven filling of the orbitals or slight distortion can give a site a gradient or an asymmetry that the structure's symmetry forbids.", "The remaining notes are on the crystal's structure and ground state.", "r²SCAN puts the magnetic metals Cr, Fe and Co too low in energy beside many of their compounds, so one that has been made can seem unstable, most of all where that element is among its competing phases.", "r²SCAN can give a metal moments that are too large, or that the real one lacks, and can choose the wrong order."], "values": {"sites": {"Ir1": {"isomer_shift_mm_per_s": 0.82, "quadrupole_splitting_mm_per_s": -0.27, "Vzz_1e21_V_per_m2": -1.73, "asymmetry": 0, "Vzz_axis": "along c", "contact_hyperfine_field_T": null}, "Ir2": {"isomer_shift_mm_per_s": 0.62, "quadrupole_splitting_mm_per_s": 0.54, "Vzz_1e21_V_per_m2": 3.53, "asymmetry": 0, "Vzz_axis": "along c", "contact_hyperfine_field_T": null}}, "mean_isomer_shift_mm_per_s": 0.72}, "structure": {"cell": {"a": 4.208, "c": 6.021}, "sites": [["V", "2g", 0, 0.5, 0.2472], ["Mn", "1a", 0, 0, 0], ["Co", "1c", 0.5, 0.5, 0.5], ["Ir", "1b", 0.5, 0.5, 0], ["Ir", "1d", 0, 0, 0.5], ["Ga", "2g", 0, 0.5, 0.7403]], "relaxed_in": "r²SCAN", "starting_structure": "a calculated one from the Open Quantum Materials Database"}, "ground_state": {"method": "r²SCAN", "program": "dft", "energy_above_hull_meV_per_atom": 24, "magnetic_order": "ferrimagnetic"}, "notes_on_the_results": {"notes": ["The parameters are for atoms at rest. Velocities are for the γ ray of 73 keV. The splitting has the sign of eQVzz, for the ground level's tabulated quadrupole moment Q of +751 mb (Stone, IAEA, INDC(NDS)-0833, 2021). A site's number counts its element's sites in the structure's order.", "At Ir1 the calculation gives a contact hyperfine field of size 23.8 T.", "At Ir2 the calculation gives a contact hyperfine field of size 24.4 T.", "By Löwdin's projections in the DFT code, Ir1's d orbitals hold 8.02 electrons, and dxy + dx²−y² − (dxz + dyz)/2 − dz² is −0.01, with z along the axis of Vzz; Ir2's d orbitals hold 8.07 electrons, and dxy + dx²−y² − (dxz + dyz)/2 − dz² is +0.01, with z along the axis of Vzz. These counts move charge from anions to cations, so they compare only between sites with like neighbours, and to about 0.03 electron. A positive imbalance makes Vzz more positive, but uneven p orbitals, which aren't counted, often outweigh it.", "The isomer shift is against Ir metal, from the density at the nucleus by a straight line that is fitted to the measured shifts of 7 sites. So few sites make the known error itself unsure, and five of them are complex ions, which we calculated in salts of our own choice."]}, "run_times": {"this_property": ["r²SCAN single point with electric field gradients (8 atoms, 3,528 k-points, spin-polarised): 61 s on 16 vCPUs (Intel Xeon).", "r²SCAN single point with electric field gradients on a coarser k-mesh as a check (8 atoms, 1,694 k-points, spin-polarised): 94 s on 4 vCPUs (Intel Xeon).", "r²SCAN single point (8 atoms, 810 k-points, spin-polarised): 2.3 min on 4 vCPUs (AMD EPYC).", "Together these used 32 vCPU-minutes."]}}